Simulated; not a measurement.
{"formula": "CaAg2F6", "space_group": "P-1", "property": "magnetic ordering temperature, exchange couplings and magnons", "method": {"name": "r²SCAN+rVV10 fit to collinear orders' energies, with a classical Monte Carlo", "program": "The DFT code and UppASD 6.0.2", "known_error": "Our tests had too few crystals with such spins to give its error."}, "notes": ["These values belong to the calculated collinear order, which may well not be the real one, and another order would have others.", "The couplings are from the energies of collinear orders, with the relaxed crystal held. 14 runs were made, in cells of up to 36 atoms. The k-meshes have 40 to 80 points.", "The model leaves out anisotropy, which can hold a collinear order against a small gain.", "The Curie–Weiss temperature is much rougher than an ordering temperature, and can have the wrong sign where couplings compete.", "A coupling's neighbours are the number of such pairs that an atom of its first site has, on average.", "With the same couplings, quantum spins S would have mean-field and Curie–Weiss temperatures (S + 1)/S times as large as these classical ones.", "The remaining notes are on the crystal's structure and ground state.", "Without a U, the gap in r²SCAN+rVV10 of a compound with moments on an open d shell can be several times too narrow.", "r²SCAN+rVV10 can choose the wrong magnetic order, or give one to a crystal that really has none."], "caution": "Some of these results are doubtful; see the notes after them.", "structure": {"cell": {"a": 3.898, "b": 5.44, "c": 6.246, "alpha": 104.49, "beta": 105.08, "gamma": 97.99}, "sites": [["Ag", "2i", 0.3498, 0.3371, 0.6663], ["Ca", "1a", 0, 0, 0], ["F", "2i", 0.1331, 0.8842, 0.3388], ["F", "2i", 0.1836, 0.3846, 0.3232], ["F", "2i", 0.4692, 0.7573, 0.016]], "relaxed_in": "r²SCAN+rVV10", "starting_structure": "a calculated one from the Alexandria database"}, "values": {"neel_temperature_K": null, "mean_field_temperature_K": null, "curie_weiss_temperature_K": -33, "model_keeps_the_order": false, "magnon_bandwidth_meV": null, "mean_spins_with_what_they_induce_μB": {"Ag": 1.0}, "chief_couplings": [{"pair": "Ag–Ag", "distance_Å": 3.37, "neighbours": 1, "spins": "parallel", "J_meV": -14.7}, {"pair": "Ag–Ag", "distance_Å": 3.89, "neighbours": 2, "spins": "opposed", "J_meV": 2.2}, {"pair": "Ag–Ag", "distance_Å": 3.89, "neighbours": 1, "spins": "parallel", "J_meV": 1.2}, {"pair": "Ag–Ag", "distance_Å": 3.89, "neighbours": 1, "spins": "opposed", "J_meV": 0.6}, {"pair": "Ag–Ag", "distance_Å": 3.96, "neighbours": 1, "spins": "opposed", "J_meV": 1.4}, {"pair": "Ag–Ag", "distance_Å": 4.22, "neighbours": 1, "spins": "parallel", "J_meV": -0.17}, {"pair": "Ag–Ag", "distance_Å": 5.39, "neighbours": 1, "spins": "opposed", "J_meV": -1.2}]}, "ground_state": {"method": "r²SCAN+rVV10", "program": "dft", "energy_above_hull_meV_per_atom": 58, "magnetic_order": "antiferromagnetic", "kind_of_order_is_decided_in_this_method": false}, "notes_on_the_results": {"notes": ["They are fitted to E = −Σ J e·e over pairs of unit vectors, so a positive J favours parallel spins. There are 7 couplings, out to 5.4 Å, which take in those of longer bonds. The fit misses the energies by 0.09 meV per spin, where those energies span 22 meV per spin. Divalent silver is like divalent copper, for which KCuF₃ came out over four times too warm, and it has hardly been tested here. One of the orders lies 19 meV per spin below the calculated order.", "All of one atom's couplings add up to: Ag −18.8 meV. In such a sum each counts as positive where it favours this order. In the model, parallel spins lie 5.2 meV per spin below this order, with the structure held.", "Cooled in UppASD, the model ends in a spiral or canted state, 19 meV per spin below this order. In that state the Ag–Ag pairs at 3.37 Å that are parallel in this order have a mean cosine of −1.00, and the Ag–Ag pairs at 3.89 Å that are opposed in this order have a mean cosine of +0.32.", "In a classical Monte Carlo (UppASD) the cooled state orders at 19 K, against 77 K in mean field. Since that state isn't the collinear order that was calculated, neither of its temperatures is given as a value.", "The remaining notes are on the crystal's structure and ground state.", "The crystal's relaxation began in space group C2/m with 9 atoms in the primitive cell, and didn't keep that symmetry.", "The magnetic order is undecided, since a start with parallel spins from this structure ends lower.", "Against the structure on which the magnetic orders were first compared, the lowest one's relaxation strains the crystal by up to 14.2% and shifts atoms by up to 0.66 Å.", "Relaxed from the crystal's structure, a start with parallel spins ends as low or lower, so the magnetic order is in doubt."]}, "run_times": {"this_property": ["r²SCAN+rVV10 single point, 14 runs (spin-polarised): from 9 s (18 atoms, 80 k-points) to 27 s (36 atoms, 48 k-points) on 16 vCPUs (AMD EPYC), summing to 4.4 min.", "UppASD, classical Heisenberg Monte Carlo temperature scan with the model's ground state (4 spins and 16 couplings per cell, supercells of some thousands of spins): 33 s on 16 vCPUs (AMD EPYC).", "Together these used 79 vCPU-minutes."]}}